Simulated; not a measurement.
{"series": "A molecule breaks one of a surface atom's bonds (the etchant: HF; the proton's relay: NH₃; the surface: amorphous Si₂N₂O with 1.7 NH₂, 3.4 OH and 3.4 NH per nm²; the site: 1; the atom's end groups: (OH); the atom's bonds to the solid: 3; the kind of bond: one to the solid)", "what_changes": "the bond", "about": "These values are gathered from the members' own records, and the series may have further members that aren't given here. A pair of members is compared in the methods that have both. The methods disagree on it if two put it in opposite orders, each by more than any stated margin, and it's otherwise too close to tell if one is within that margin. Signs are counted likewise. A percentage is null where the mean size is within the margin. Agreement between methods doesn't show that they're right.", "quantities": [{"quantity": "the barrier from the lowest earlier minimum on the surface to the saddle, in eV", "methods_and_checks": ["Plane-wave PAW DFT on slabs in VASP 6.6.1, with no zero-point terms. A learned potential proposed the structures, r²SCAN+rVV10 converged them, and any other method is a single point on those. Where 17 saddles from the same search were set against experiments, mostly for small molecules on silicon and metals, r²SCAN+rVV10's energy from the gas was off by 0.38 eV on average (70% of their mean size), and too low in 16. Against seven measured activation energies of eliminations from silanes, halodisilanes and germanes in the gas, r²SCAN+rVV10 with zero-point terms was off by 0.18 eV on average (8%), and missed our mark on the changes between like reactions (0.28 eV off, or about 100% of their mean size). On those molecules ωB97M-V (7%) and CCSD(T) (5%) met our marks. The highest step of one atom's removal didn't predict the measured activation energies of eight whole etches of Si and SiO₂, and missed our mark. Three of those, all by halogens or their atoms, had a stage for which no path to a stable product was found, and the other five were off by 0.8 eV on average (about 80%). These checks, and any counts of repeated searches, are from calculations in our DFT code, another code. The quickest 26 of 28 steps that were searched afresh in both codes had the same sort of outcome, though in one a search found only a part of the path. Their r²SCAN+rVV10 barriers and other energies differed by a mean 0.018 eV (under 2%), and by at most 0.05 eV but for two reaction energies (0.13 and 0.28 eV), whose searches probably found different products. The other 2 weren't compared. RPBE has no dispersion term, so can put a state that dispersion binds, as it does a large adsorbed molecule, far too high. The methods' agreement is therefore also counted without it."], "members": [{"member": "to *NH (a back bond)", "note": "Its own record lists a doubt. In its adsorbed complex a proton is shared or has passed to a base.", "r²SCAN+rVV10": 1.18, "HSE06-D3(BJ)": 1.21, "rev-vdW-DF2": 1.19, "RPBE": 1.42}, {"member": "to *O (a back bond)", "note": "Its own record lists a doubt. It counts from an adsorbed form off the path, in which one gas lies 6.4 Å from the nearest of the surface's reacting atoms, and 0.59 eV of it in r²SCAN+rVV10 is only the rise from there to the path's start. In its adsorbed complex a proton is shared or has passed to a base.", "r²SCAN+rVV10": 1.39, "HSE06-D3(BJ)": 1.53, "rev-vdW-DF2": 1.41, "RPBE": 1.63}], "agreement": {"margin": 0.03, "all methods but RPBE": {"on_each_member's_sign": {"agree": 2, "disagree": 0}, "on_each_pair's_order": {"agree": 1, "disagree": 0}}, "all methods": {"on_each_member's_sign": {"agree": 2, "disagree": 0}, "on_each_pair's_order": {"agree": 1, "disagree": 0}}, "HSE06-D3(BJ) against r²SCAN+rVV10": {"on_each_member's_sign": {"agree": 2, "disagree": 0}, "on_each_pair's_order": {"agree": 1, "disagree": 0}, "mean_difference": 0.085, "mean_absolute_difference_as_percent_of_the_mean_size": 6.6, "mean_absolute_difference_in_changes_between_members_as_percent_of_their_mean_size": 52.4}, "rev-vdW-DF2 against r²SCAN+rVV10": {"on_each_member's_sign": {"agree": 2, "disagree": 0}, "on_each_pair's_order": {"agree": 1, "disagree": 0}, "mean_difference": 0.015, "mean_absolute_difference_as_percent_of_the_mean_size": 1.2, "mean_absolute_difference_in_changes_between_members_as_percent_of_their_mean_size": 4.8}, "RPBE against r²SCAN+rVV10": {"on_each_member's_sign": {"agree": 2, "disagree": 0}, "on_each_pair's_order": {"agree": 1, "disagree": 0}, "mean_difference": 0.24, "mean_absolute_difference_as_percent_of_the_mean_size": 18.7, "mean_absolute_difference_in_changes_between_members_as_percent_of_their_mean_size": 0.0}}}, {"quantity": "the largest rise on the whole way from the reactants to the products, any desorption included, in eV", "methods_and_checks": ["Plane-wave PAW DFT on slabs in VASP 6.6.1, with no zero-point terms. A learned potential proposed the structures, r²SCAN+rVV10 converged them, and any other method is a single point on those. Where 17 saddles from the same search were set against experiments, mostly for small molecules on silicon and metals, r²SCAN+rVV10's energy from the gas was off by 0.38 eV on average (70% of their mean size), and too low in 16. Against seven measured activation energies of eliminations from silanes, halodisilanes and germanes in the gas, r²SCAN+rVV10 with zero-point terms was off by 0.18 eV on average (8%), and missed our mark on the changes between like reactions (0.28 eV off, or about 100% of their mean size). On those molecules ωB97M-V (7%) and CCSD(T) (5%) met our marks. The highest step of one atom's removal didn't predict the measured activation energies of eight whole etches of Si and SiO₂, and missed our mark. Three of those, all by halogens or their atoms, had a stage for which no path to a stable product was found, and the other five were off by 0.8 eV on average (about 80%). These checks, and any counts of repeated searches, are from calculations in our DFT code, another code. The quickest 26 of 28 steps that were searched afresh in both codes had the same sort of outcome, though in one a search found only a part of the path. Their r²SCAN+rVV10 barriers and other energies differed by a mean 0.018 eV (under 2%), and by at most 0.05 eV but for two reaction energies (0.13 and 0.28 eV), whose searches probably found different products. The other 2 weren't compared. RPBE has no dispersion term, so can put a state that dispersion binds, as it does a large adsorbed molecule, far too high. The methods' agreement is therefore also counted without it."], "members": [{"member": "to *NH (a back bond)", "note": "Its own record lists a doubt. In its adsorbed complex a proton is shared or has passed to a base.", "r²SCAN+rVV10": 1.18, "HSE06-D3(BJ)": 1.21, "rev-vdW-DF2": 1.19, "RPBE": 1.42}, {"member": "to *O (a back bond)", "note": "Its own record lists a doubt. It counts from an adsorbed form off the path, in which one gas lies 6.4 Å from the nearest of the surface's reacting atoms, and 0.59 eV of it in r²SCAN+rVV10 is only the rise from there to the path's start. In its adsorbed complex a proton is shared or has passed to a base.", "r²SCAN+rVV10": 1.39, "HSE06-D3(BJ)": 1.53, "rev-vdW-DF2": 1.41, "RPBE": 1.63}], "agreement": {"margin": 0.03, "all methods but RPBE": {"on_each_member's_sign": {"agree": 2, "disagree": 0}, "on_each_pair's_order": {"agree": 1, "disagree": 0}}, "all methods": {"on_each_member's_sign": {"agree": 2, "disagree": 0}, "on_each_pair's_order": {"agree": 1, "disagree": 0}}, "HSE06-D3(BJ) against r²SCAN+rVV10": {"on_each_member's_sign": {"agree": 2, "disagree": 0}, "on_each_pair's_order": {"agree": 1, "disagree": 0}, "mean_difference": 0.085, "mean_absolute_difference_as_percent_of_the_mean_size": 6.6, "mean_absolute_difference_in_changes_between_members_as_percent_of_their_mean_size": 52.4}, "rev-vdW-DF2 against r²SCAN+rVV10": {"on_each_member's_sign": {"agree": 2, "disagree": 0}, "on_each_pair's_order": {"agree": 1, "disagree": 0}, "mean_difference": 0.015, "mean_absolute_difference_as_percent_of_the_mean_size": 1.2, "mean_absolute_difference_in_changes_between_members_as_percent_of_their_mean_size": 4.8}, "RPBE against r²SCAN+rVV10": {"on_each_member's_sign": {"agree": 2, "disagree": 0}, "on_each_pair's_order": {"agree": 1, "disagree": 0}, "mean_difference": 0.24, "mean_absolute_difference_as_percent_of_the_mean_size": 18.7, "mean_absolute_difference_in_changes_between_members_as_percent_of_their_mean_size": 0.0}}}, {"quantity": "the saddle's energy from the gas, in eV", "methods_and_checks": ["Plane-wave PAW DFT on slabs in VASP 6.6.1, with no zero-point terms. A learned potential proposed the structures, r²SCAN+rVV10 converged them, and any other method is a single point on those. Where 17 saddles from the same search were set against experiments, mostly for small molecules on silicon and metals, r²SCAN+rVV10's energy from the gas was off by 0.38 eV on average (70% of their mean size), and too low in 16. Against seven measured activation energies of eliminations from silanes, halodisilanes and germanes in the gas, r²SCAN+rVV10 with zero-point terms was off by 0.18 eV on average (8%), and missed our mark on the changes between like reactions (0.28 eV off, or about 100% of their mean size). On those molecules ωB97M-V (7%) and CCSD(T) (5%) met our marks. The highest step of one atom's removal didn't predict the measured activation energies of eight whole etches of Si and SiO₂, and missed our mark. Three of those, all by halogens or their atoms, had a stage for which no path to a stable product was found, and the other five were off by 0.8 eV on average (about 80%). These checks, and any counts of repeated searches, are from calculations in our DFT code, another code. The quickest 26 of 28 steps that were searched afresh in both codes had the same sort of outcome, though in one a search found only a part of the path. Their r²SCAN+rVV10 barriers and other energies differed by a mean 0.018 eV (under 2%), and by at most 0.05 eV but for two reaction energies (0.13 and 0.28 eV), whose searches probably found different products. The other 2 weren't compared. RPBE has no dispersion term, so can put a state that dispersion binds, as it does a large adsorbed molecule, far too high. The methods' agreement is therefore also counted without it."], "members": [{"member": "to *NH (a back bond)", "note": "Its own record lists a doubt. In its adsorbed complex a proton is shared or has passed to a base.", "r²SCAN+rVV10": -0.68, "HSE06-D3(BJ)": -0.52, "rev-vdW-DF2": -0.6, "RPBE": 0.45}, {"member": "to *O (a back bond)", "note": "Its own record lists a doubt. In its adsorbed complex a proton is shared or has passed to a base.", "r²SCAN+rVV10": -0.47, "HSE06-D3(BJ)": -0.21, "rev-vdW-DF2": -0.38, "RPBE": 0.66}], "agreement": {"margin": 0.03, "all methods but RPBE": {"on_each_member's_sign": {"agree": 2, "disagree": 0}, "on_each_pair's_order": {"agree": 1, "disagree": 0}}, "all methods": {"on_each_member's_sign": {"agree": 0, "disagree": 2}, "on_each_pair's_order": {"agree": 1, "disagree": 0}}, "HSE06-D3(BJ) against r²SCAN+rVV10": {"on_each_member's_sign": {"agree": 2, "disagree": 0}, "on_each_pair's_order": {"agree": 1, "disagree": 0}, "mean_difference": 0.21, "mean_absolute_difference_as_percent_of_the_mean_size": 36.5, "mean_absolute_difference_in_changes_between_members_as_percent_of_their_mean_size": 47.6}, "rev-vdW-DF2 against r²SCAN+rVV10": {"on_each_member's_sign": {"agree": 2, "disagree": 0}, "on_each_pair's_order": {"agree": 1, "disagree": 0}, "mean_difference": 0.085, "mean_absolute_difference_as_percent_of_the_mean_size": 14.8, "mean_absolute_difference_in_changes_between_members_as_percent_of_their_mean_size": 4.8}, "RPBE against r²SCAN+rVV10": {"on_each_member's_sign": {"agree": 0, "disagree": 2}, "on_each_pair's_order": {"agree": 1, "disagree": 0}, "mean_difference": 1.13, "mean_absolute_difference_as_percent_of_the_mean_size": 196.5, "mean_absolute_difference_in_changes_between_members_as_percent_of_their_mean_size": 0.0}}}, {"quantity": "the adsorption energy, in eV", "methods_and_checks": ["Plane-wave PAW DFT on slabs in VASP 6.6.1, with no zero-point terms. A learned potential proposed the structures, r²SCAN+rVV10 converged them, and any other method is a single point on those. Where 17 saddles from the same search were set against experiments, mostly for small molecules on silicon and metals, r²SCAN+rVV10's energy from the gas was off by 0.38 eV on average (70% of their mean size), and too low in 16. Against seven measured activation energies of eliminations from silanes, halodisilanes and germanes in the gas, r²SCAN+rVV10 with zero-point terms was off by 0.18 eV on average (8%), and missed our mark on the changes between like reactions (0.28 eV off, or about 100% of their mean size). On those molecules ωB97M-V (7%) and CCSD(T) (5%) met our marks. The highest step of one atom's removal didn't predict the measured activation energies of eight whole etches of Si and SiO₂, and missed our mark. Three of those, all by halogens or their atoms, had a stage for which no path to a stable product was found, and the other five were off by 0.8 eV on average (about 80%). These checks, and any counts of repeated searches, are from calculations in our DFT code, another code. The quickest 26 of 28 steps that were searched afresh in both codes had the same sort of outcome, though in one a search found only a part of the path. Their r²SCAN+rVV10 barriers and other energies differed by a mean 0.018 eV (under 2%), and by at most 0.05 eV but for two reaction energies (0.13 and 0.28 eV), whose searches probably found different products. The other 2 weren't compared. RPBE has no dispersion term, so can put a state that dispersion binds, as it does a large adsorbed molecule, far too high. The methods' agreement is therefore also counted without it."], "members": [{"member": "to *NH (a back bond)", "note": "Its own record lists a doubt. In its adsorbed complex a proton is shared or has passed to a base.", "r²SCAN+rVV10": -1.86, "HSE06-D3(BJ)": -1.74, "rev-vdW-DF2": -1.79, "RPBE": -0.97}, {"member": "to *O (a back bond)", "note": "Its own record lists a doubt. In its adsorbed complex a proton is shared or has passed to a base.", "r²SCAN+rVV10": -1.86, "HSE06-D3(BJ)": -1.74, "rev-vdW-DF2": -1.79, "RPBE": -0.97}], "agreement": {"margin": 0.03, "all methods but RPBE": {"on_each_member's_sign": {"agree": 2, "disagree": 0}, "on_each_pair's_order": {"agree": 0, "disagree": 0, "too_close_to_tell": 1}}, "all methods": {"on_each_member's_sign": {"agree": 2, "disagree": 0}, "on_each_pair's_order": {"agree": 0, "disagree": 0, "too_close_to_tell": 1}}, "HSE06-D3(BJ) against r²SCAN+rVV10": {"on_each_member's_sign": {"agree": 2, "disagree": 0}, "on_each_pair's_order": {"agree": 0, "disagree": 0, "too_close_to_tell": 1}, "mean_difference": 0.12, "mean_absolute_difference_as_percent_of_the_mean_size": 6.5, "mean_absolute_difference_in_changes_between_members_as_percent_of_their_mean_size": null}, "rev-vdW-DF2 against r²SCAN+rVV10": {"on_each_member's_sign": {"agree": 2, "disagree": 0}, "on_each_pair's_order": {"agree": 0, "disagree": 0, "too_close_to_tell": 1}, "mean_difference": 0.07, "mean_absolute_difference_as_percent_of_the_mean_size": 3.8, "mean_absolute_difference_in_changes_between_members_as_percent_of_their_mean_size": null}, "RPBE against r²SCAN+rVV10": {"on_each_member's_sign": {"agree": 2, "disagree": 0}, "on_each_pair's_order": {"agree": 0, "disagree": 0, "too_close_to_tell": 1}, "mean_difference": 0.89, "mean_absolute_difference_as_percent_of_the_mean_size": 47.8, "mean_absolute_difference_in_changes_between_members_as_percent_of_their_mean_size": null}}}, {"quantity": "the reaction energy, in eV", "methods_and_checks": ["Plane-wave PAW DFT on slabs in VASP 6.6.1, with no zero-point terms. A learned potential proposed the structures, r²SCAN+rVV10 converged them, and any other method is a single point on those. Where 17 saddles from the same search were set against experiments, mostly for small molecules on silicon and metals, r²SCAN+rVV10's energy from the gas was off by 0.38 eV on average (70% of their mean size), and too low in 16. Against seven measured activation energies of eliminations from silanes, halodisilanes and germanes in the gas, r²SCAN+rVV10 with zero-point terms was off by 0.18 eV on average (8%), and missed our mark on the changes between like reactions (0.28 eV off, or about 100% of their mean size). On those molecules ωB97M-V (7%) and CCSD(T) (5%) met our marks. The highest step of one atom's removal didn't predict the measured activation energies of eight whole etches of Si and SiO₂, and missed our mark. Three of those, all by halogens or their atoms, had a stage for which no path to a stable product was found, and the other five were off by 0.8 eV on average (about 80%). These checks, and any counts of repeated searches, are from calculations in our DFT code, another code. The quickest 26 of 28 steps that were searched afresh in both codes had the same sort of outcome, though in one a search found only a part of the path. Their r²SCAN+rVV10 barriers and other energies differed by a mean 0.018 eV (under 2%), and by at most 0.05 eV but for two reaction energies (0.13 and 0.28 eV), whose searches probably found different products. The other 2 weren't compared. RPBE has no dispersion term, so can put a state that dispersion binds, as it does a large adsorbed molecule, far too high. The methods' agreement is therefore also counted without it."], "members": [{"member": "to *NH (a back bond)", "note": "Its own record lists a doubt. In its adsorbed complex a proton is shared or has passed to a base.", "r²SCAN+rVV10": -1.29, "HSE06-D3(BJ)": -1.09, "rev-vdW-DF2": -1.07, "RPBE": -0.56}, {"member": "to *O (a back bond)", "note": "Its own record lists a doubt. In its adsorbed complex a proton is shared or has passed to a base.", "r²SCAN+rVV10": -0.92, "HSE06-D3(BJ)": -0.77, "rev-vdW-DF2": -0.81, "RPBE": -0.58}], "agreement": {"margin": 0.03, "all methods but RPBE": {"on_each_member's_sign": {"agree": 2, "disagree": 0}, "on_each_pair's_order": {"agree": 1, "disagree": 0}}, "all methods": {"on_each_member's_sign": {"agree": 2, "disagree": 0}, "on_each_pair's_order": {"agree": 0, "disagree": 0, "too_close_to_tell": 1}}, "HSE06-D3(BJ) against r²SCAN+rVV10": {"on_each_member's_sign": {"agree": 2, "disagree": 0}, "on_each_pair's_order": {"agree": 1, "disagree": 0}, "mean_difference": 0.175, "mean_absolute_difference_as_percent_of_the_mean_size": 15.8, "mean_absolute_difference_in_changes_between_members_as_percent_of_their_mean_size": 13.5}, "rev-vdW-DF2 against r²SCAN+rVV10": {"on_each_member's_sign": {"agree": 2, "disagree": 0}, "on_each_pair's_order": {"agree": 1, "disagree": 0}, "mean_difference": 0.165, "mean_absolute_difference_as_percent_of_the_mean_size": 14.9, "mean_absolute_difference_in_changes_between_members_as_percent_of_their_mean_size": 29.7}, "RPBE against r²SCAN+rVV10": {"on_each_member's_sign": {"agree": 2, "disagree": 0}, "on_each_pair's_order": {"agree": 0, "disagree": 0, "too_close_to_tell": 1}, "mean_difference": 0.535, "mean_absolute_difference_as_percent_of_the_mean_size": 48.4, "mean_absolute_difference_in_changes_between_members_as_percent_of_their_mean_size": 105.4}}}]}